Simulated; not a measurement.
{"material": "amorphous Si₈₁B₁₉ oxide", "nominal_atomic_percent": {"B": 6.54, "O": 65.58, "Si": 27.88}, "how_its_cells_were_made": "The learned potential PET-MAD-S 1.6 cooled 6 melts of about 99 atoms (starting temperature 4400 to 4500 K) at 120 K/ps, with its pressure corrected to DFT's, to 45% of their starting temperature, and then to 300 K in a few ps. VASP, in r²SCAN+rVV10 without spin, then relaxed each glass's atoms and volume at 0 K. Springs kept the hot anions from pairing. So fast a quench leaves more disorder than a real glass has, and the composition may really crystallise or unmix.", "cell": "Number 5 of 6. One cell's values scatter about the glass's.", "atoms_in_the_cell": {"B": 6, "O": 65, "Si": 28}, "structure": {"method": "A learned potential's quench, last relaxed in r²SCAN+rVV10 by our DFT code.", "cubic_cell_side_angstrom": 12.141, "positions_angstrom": {"B": [[10.34, 10.49, 9.7], [5.44, 4.11, 3.41], [11.84, 0.5, 1.91], [7.08, 9.67, 6.29], [9.87, 6.18, 2.03], [4.83, 8.91, 3.62]], "O": [[10.2, 10.9, 10.99], [5.44, 3.95, 7.06], [5.11, 7.63, 7.1], [2.48, 2.32, 1.8], [10.68, 5.07, 2.18], [11.48, 8.09, 5.09], [9.07, 3.51, 8.93], [6.13, 4.8, 2.44], [6.08, 3.69, 4.54], [4.61, 8.78, 2.28], [0.45, 11.66, 2.51], [3.08, 4.7, 0.81], [1.64, 1.8, 4.26], [5.85, 10.2, 6.56], [11.91, 9.11, 2.72], [8.15, 10.43, 6.54], [9.38, 1.65, 7.04], [0.26, 0.21, 10.82], [10.98, 2.37, 10.35], [5.9, 6.9, 9.58], [5.69, 4.3, 9.65], [1.31, 11.7, 5.75], [7.85, 5.7, 10.74], [0.59, 8.64, 7.45], [3.42, 3.23, 8.52], [0.39, 6.56, 3.29], [3.83, 11.81, 6.39], [7.24, 8.41, 5.8], [10.13, 8.68, 7.15], [10.49, 11.33, 6.63], [3.91, 5.73, 8.35], [8.92, 6.16, 1.04], [10.61, 3.97, 6.88], [2.69, 7.19, 1.55], [7.59, 3.92, 0.47], [5.63, 5.5, 11.98], [1.05, 4.22, 7.58], [5.11, 7.8, 4.4], [1.27, 2.23, 9.39], [11.51, 0.77, 8.37], [12.04, 1.8, 2.25], [1.91, 1.86, 6.85], [3.43, 8.93, 11.91], [11.57, 10.17, 9.21], [2.41, 6.64, 11.15], [10.06, 7.28, 2.84], [1.83, 10.79, 8.2], [1.43, 8.87, 10.06], [11.65, 1.4, 5.79], [3.71, 8.18, 9.33], [9.27, 10.47, 8.86], [3.09, 9.58, 6.14], [7.98, 3.81, 6.46], [6.55, 5.92, 5.7], [2.21, 9.76, 1.98], [4.13, 3.78, 3.18], [4.76, 10.16, 4.19], [11.59, 6.36, 7.1], [0.2, 10.24, 0.34], [0.89, 4.04, 3.01], [9.92, 4.38, 11.43], [11.31, 4.82, 9.26], [10.96, 0.22, 0.9], [0.7, 5.63, 0.84], [5.02, 3.07, 0.85]], "Si": [[1.11, 1.17, 5.63], [4.63, 4.27, 8.41], [9.21, 3.24, 7.32], [11.7, 4.87, 7.68], [6.26, 5.6, 10.47], [3.64, 3.44, 1.65], [1.24, 2.47, 2.85], [6.53, 4.33, 5.95], [11.48, 11.45, 11.81], [5.96, 7.41, 5.73], [3.27, 8.69, 1.38], [10.73, 0.75, 6.95], [10.3, 3.78, 9.99], [11.48, 7.77, 3.51], [9.54, 10.18, 7.28], [11.49, 7.92, 6.69], [6.08, 4.32, 0.88], [2.41, 10.99, 6.69], [4.47, 10.42, 5.77], [2.76, 8.16, 10.63], [0.14, 5.28, 2.33], [8.61, 5.06, 12.03], [0.84, 9.6, 8.74], [4.66, 7.14, 8.56], [2.23, 6.03, 0.52], [0.66, 10.16, 1.9], [12.09, 1.38, 9.74], [1.91, 2.92, 8.07]]}}, "density": {"method": "The volume that VASP's r²SCAN+rVV10 gave after the learned potential's quench.", "known_error": "It was 4% from the measured density (root mean square) in 45 oxide glasses and dense films.", "caution": "Some of these results are doubtful; see the notes after them.", "g_per_cm3": 1.75, "notes_on_the_results": {"caution": ["In this cell, 19% of the volume lies over 2.2 Å from any atom, where silica's cells have under 10%. Such holes can put the density, the conductivity and the dielectric constants far under a dense film's."]}}, "thermal_conductivity": {"method": "Calculated by the harmonic theory of Allen and Feldman, in r²SCAN+rVV10 without spin, by our plane-wave PAW DFT code. That relaxed the cell's atoms again at its volume, to 0.003 eV/Å, and found its force constants by perturbation theory, at 500 eV and Γ. They were interpolated to 4×4×4 wavevectors, with the long-ranged forces of the Born charges. A mode's diffusivity sums its couplings to the others by the heat flux, and we gave that sum's delta function a Gaussian's standard deviation of 1.6 meV, which is four spacings of the lower half of the modes. The modes have Bose–Einstein statistics, and the structure is frozen at every temperature. Anharmonicity, the long free paths of sound waves, any electrons' heat and a film's interfaces are left out.", "known_error": "It usually reads low, and it failed its check on films. For about 55 bulk oxide glasses at room temperature, it gave a median 0.8 of the measured value, and 0.65 to 1.1 for eight in ten. About a quarter of those were measured as diffusivities, which we multiplied by our own heat capacities. For 19 oxide and nitride films the median was 0.8 too, but that range was 0.5 to 1.6, and it predicted the changes between one laboratory's films no better than assuming none. In–Zn and In–Ga–Zn oxides read 0.45 to 0.75, and no oxide of Hf or Zr could be checked. Other temperatures are nearly unchecked, and the cold values can be much lower still, as Si₃N₄'s was at 100 K.", "at_300_k_w_per_m_k": 0.672, "along_x_y_and_z_at_300_k_w_per_m_k": [0.626, 0.589, 0.802], "by_temperature_w_per_m_k": {"100 K": 0.347, "150 K": 0.471, "200 K": 0.558, "250 K": 0.623, "300 K": 0.672, "400 K": 0.742, "500 K": 0.786, "600 K": 0.816}}, "dielectric_response": {"method": "Perturbation theory in r²SCAN+rVV10 by our DFT code, on a shifted 2×2×2 mesh, with the ions' part from the harmonic modes at Γ. One soft mode can dominate that part in a cell.", "known_error": "These weren't themselves checked against measurements. In 356 oxide cells both constants were a median 2% above those of a method in VASP, whose static constant erred by about 25% against measured oxides. That one was 1.6 to 1.8 times too high for five of nine films with much La or Zr, and only 0.4 to 0.6 of the four highest measured constants, those of Nb₂O₅, SrTa₂O₆, LaLuO₃ and a bismuth borate.", "electronic_dielectric_constant": 1.88, "static_dielectric_constant": 3.01, "mean_born_charges_e": {"B": 2.11, "O": -1.52, "Si": 3.07}}, "run_times": ["r²SCAN+rVV10 relaxation, perturbation theory with a field and Allen–Feldman sums in our DFT code (99 atoms): 937 s on 16 vCPUs (AMD EPYC)."]}